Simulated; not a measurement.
{"title": "Diffusion of Ag through Ni₂Al₃, by Ni vacancies", "series": ["Ag in intermetallic compounds, on a host atom's site", "Guests in Ni₂Al₃, on the Ni site"], "method": "Plane-wave PAW DFT in our DFT code, in a neutral periodic cell of the ideal crystal, of fixed size, at 0 K, with no zero-point energy or spin–orbit coupling. The learned potential PET-MAD-S 1.6 proposed starting structures, and gives none of the values. r²SCAN relaxed them with quicker settings: a 2×2×2 k-mesh, a smearing of 0.2 eV, coarser grids, larger cores for a host's late metals, and plane waves that fade out around 390 eV. r²SCAN's energies are single points at those structures, on a 6×6×6 mesh (interpolated from a coarser one) with that cutoff at 510 eV and a search for lower electronic and magnetic states, and are extrapolated from a smearing of 0.1 eV to none. PBEsol, RPBE and optB86b-vdW gave single points on the coarse mesh, with spin only where r²SCAN has moments and with those structures stretched to each one's own lattice, and take r²SCAN's correction for the mesh.", "search": "The potential found 25 forms and tried 57 paths between them. r²SCAN then made 17 relaxations, screened the saddles that could matter by single points, and made 7 climbing-image elastic bands, from bent starts. No saddle's vibrations were calculated. The search allows one vacancy, within 5.8 Å of the guest, and at most one host atom on a wrong site, so it leaves out clusters of vacancies. This is diffusion through the perfect lattice, while in a real film grain boundaries are often much faster.", "definitions": "The migration barrier is the highest saddle of the lowest path found on which the guest can travel without end, over the defect's lowest form. The pair has to travel as a whole, so the vacancy must also get round the guest, or leave it and come back. A binding energy is positive where the two attract. The activation energies are the highest saddle over the lone guest on its site, with and without the cost of making the vacancy, and hold at low temperature while few guests are paired. But where a vacancy costs less than the binding energy, most guests on these sites are paired in equilibrium, so the one with equilibrium vacancies counts from the pair, and equals the migration barrier. Clusters aren't allowed for. A guest that prefers another sort of site has to pay that difference too. A removed host atom goes to a reservoir at either of two limits. Each is where the host meets that pure element (face-centred cubic Ni; face-centred cubic Al) or, if that comes first, where the other element's vacancies cost nothing. Each method has its own limits, which are named as in r²SCAN. These are outer bounds, which ignore antisites, the host's other compounds and any that the guest would form. A relaxation volume is by how much the defect would swell the crystal at a fixed shape (which the bulk modulus also assumes), and directions are on the conventional cell's three axes.", "known_errors": "Against measurements, the main method's activation energies with equilibrium vacancies, taken at a pure element's chemical potential or midway between the two and not at these records' narrower limits, were 51% off on average (2.25 eV, and at worst 101% too high, for Mo in MoSi₂) for 10 cases in TiC, ZrC, NbC, NiAl, MoSi₂, TiSi₂, CoSi₂ and TiN, and 9 were too high. That misses our mark for the values. The other functionals erred alike. The cell's size and the search's limits explain a part. The rest, which wasn't tested, is probably that real samples are off stoichiometry, and diffuse by clusters of defects or along boundaries. So diffusion in a real film may be many decades faster. The barrier wasn't checked apart from the other terms. In tests, a final mesh 1.6 times as dense moved 9 barriers by 0.01 eV on average (0.4% of their size, and 0.03 eV at most), and 21 vacancies' formation energies by 0.03 eV on average (1.4% of their size, and 0.13 eV at most). Cells of twice the size moved 14 barriers by 0.09 eV on average (3.0% of their size, and 0.39 eV at most), and 12 vacancies' formation energies by 0.07 eV on average (2.3% of their size, and 0.29 eV at most). VASP in our DFT code's place moved 7 barriers by 0.01 eV on average (0.3% of their size, and 0.02 eV at most), and 4 vacancies' formation energies by 0.01 eV on average (0.3% of their size, and 0.02 eV at most). The search can miss a lower path or form. Of 53 routes that a test searched again, twice as hard and with other potentials, 4 ended with a saddle or a resting form over 0.1 eV lower, and 2 with one that much higher, by up to 23% of the barrier. Binding energies are less sure in proportion. The denser mesh moved 7 of them by 0.03 eV on average (9% of their size, and 0.06 eV at most), and the larger cells moved 10 by 0.04 eV (10%, and 0.14 eV at most).", "doubts": ["Some of these results are doubtful; see the notes after them."], "host": {"name": "Ni₂Al₃", "structure": "Ni₂Al₃ type", "space_group": "P-3m1 (164)", "r²SCAN lattice constants, Å": [4.005, 4.005, 4.869], "r²SCAN bulk modulus, GPa": 145, "supercell": "90 sites, at least 11.96 Å from their images", "formation energy, eV per atom": {"r²SCAN": -0.64, "PBEsol": -0.62, "RPBE": -0.6, "optB86b-vdW": -0.62}, "r²SCAN mean Bader charges, e": {"Ni": -2.75, "Al": 1.83}, "r²SCAN chemical potentials, in eV from the pure elements'": {"Ni-rich": {"Ni": 0.0, "Al": -1.06}, "Al-rich": {"Ni": -1.6, "Al": 0.0}}}, "values": {"migration barrier, eV": {"r²SCAN": 2.87, "PBEsol": 2.74, "RPBE": 2.52, "optB86b-vdW": 2.63}, "vacancy's formation energy, eV": {"against pure Ni": {"r²SCAN": 2.1, "PBEsol": 2.05, "RPBE": 1.93, "optB86b-vdW": 1.96}, "Ni-rich": {"r²SCAN": 2.1, "PBEsol": 2.05, "RPBE": 1.93, "optB86b-vdW": 1.96}, "Al-rich": {"r²SCAN": 0.5, "PBEsol": 0.5, "RPBE": 0.44, "optB86b-vdW": 0.42}}, "activation energy with equilibrium vacancies, eV": {"Ni-rich": {"r²SCAN": 4.85, "PBEsol": 4.67, "RPBE": 4.33, "optB86b-vdW": 4.47}, "Al-rich": {"r²SCAN": 3.25, "PBEsol": 3.12, "RPBE": 2.84, "optB86b-vdW": 2.92}}, "binding energy of the lowest pair, eV": {"r²SCAN": 0.12, "PBEsol": 0.12, "RPBE": 0.12, "optB86b-vdW": 0.12}, "activation energy at a fixed concentration of vacancies, eV": {"r²SCAN": 2.75, "PBEsol": 2.62, "RPBE": 2.4, "optB86b-vdW": 2.51}, "r²SCAN binding energy of a pair 5.77 Å apart, partly with the quicker settings, eV": -0.01, "the path's highest hop that moves the guest": {"in which": "the guest moves 2.77 Å", "its top over the lowest pair, eV": {"r²SCAN": 2.25, "PBEsol": 2.2, "RPBE": 1.96, "optB86b-vdW": 2.08}}, "directions": "That barrier is for travel along [0 0 1] or any equivalent. A vacancy that goes further than 5.8 Å from the guest wasn't tried, and might open more directions at that barrier.", "migration barrier in all three dimensions (an upper bound), eV": {"r²SCAN": 2.99, "PBEsol": 2.87, "RPBE": 2.65, "optB86b-vdW": 2.75}, "agreement": "r²SCAN, PBEsol, RPBE and optB86b-vdW put the migration barrier from 2.52 to 2.87 eV, a spread of 12% of r²SCAN's value."}, "rates": {"about": "Each is log₁₀ of a rate in s⁻¹, as ν exp(−E/kT) with that functional's energy. ν is 5.1 THz, the frequency in a sine-shaped well of the limiting hop's r²SCAN height, length and mass. That leaves out the entropy and the number of equivalent hops, which can add two or more decades, and an error of 0.1 eV is 0.75 decades at 400 °C.", "one pair's passages over the highest saddle": {"100 °C": {"r²SCAN": -26.1, "PBEsol": -24.3, "RPBE": -21.3, "optB86b-vdW": -22.8}, "400 °C": {"r²SCAN": -8.8, "PBEsol": -7.8, "RPBE": -6.2, "optB86b-vdW": -6.9}, "800 °C": {"r²SCAN": -0.8, "PBEsol": -0.2, "RPBE": 0.9, "optB86b-vdW": 0.4}}}, "the lowest form, in r²SCAN": {"form": "The guest is on a site of Ni, 0.11 Å from its centre. Empty site: Ni (4.8 Å from the guest).", "guest's nearest atoms' distances, Å": {"Al": [2.57, 2.57, 2.57, 2.57, 2.59, 2.61, 2.61, 2.61], "Ni": [2.78, 2.78, 2.78]}, "guest's Bader charge, e": -2.14, "guest's Bader volume, Å³": 25.5, "guest's moment, μB": 0.0, "relaxation volume, Å³": 7.0, "atoms around the guest (x y z from it, Å)": "Al 2.07 1.20 -0.93; Al -2.07 1.20 -0.93; Al 0.00 -2.39 -0.93; Al 0.00 0.00 2.57; Al 0.00 0.00 -2.59; Al 2.11 -1.22 0.94; Al 0.00 2.43 0.94; Al -2.11 -1.22 0.94; Ni 2.01 -1.16 -1.52; Ni -2.01 -1.16 -1.52; Ni 0.00 2.32 -1.52"}, "the highest saddle, in r²SCAN": {"on a hop in which": "an atom of Ni moves 2.94 Å", "that atom's nearest atoms' distances, Å": {"Al": [2.24, 2.26, 2.28, 2.35], "Ni": [2.79, 2.82, 2.84, 2.88]}, "guest's nearest atoms' distances, Å": {"Al": [2.51, 2.52, 2.55, 2.56, 2.56, 2.57, 2.63, 2.66], "Ni": [2.73, 2.76, 2.77]}, "guest's moment, μB": 0.0, "relaxation volume, Å³": 10.7, "atoms around the guest (x y z from it, Å)": "Al 0.08 0.02 2.51; Al -1.86 -1.27 1.13; Al 2.08 1.18 -0.89; Al -2.11 1.13 -0.89; Al 0.00 -0.04 -2.56; Al 0.01 -2.42 -0.87; Al 0.03 2.44 0.98; Al 2.14 -1.25 0.97; Ni 0.01 2.29 -1.48; Ni 2.01 -1.17 -1.48; Ni -2.01 -1.21 -1.47"}, "path": {"about": "Energies here are r²SCAN's with the quicker settings, over form A, which is the lowest with the final ones. These hops can be repeated without end, and each round advances the guest by 4.87 Å along [0 0 1] on average.", "forms": {"A": {"energy, eV": 0.0, "form": "The guest is on a site of Ni, 0.11 Å from its centre. Empty site: Ni (4.8 Å from the guest)."}, "B": {"energy, eV": 0.12, "form": "The guest is on a site of Ni, 0.09 Å from its centre. Empty site: Ni (4.1 Å from the guest)."}, "C": {"energy, eV": 0.87, "form": "The guest lies off the sites, 2.41 Å from the nearest. Empty sites: Ni (2.9 Å from the guest), Ni (2.9 Å from the guest)."}, "D": {"energy, eV": 1.02, "form": "The guest is on a site of Ni, 0.1 Å from its centre. Empty or shared sites: Ni (4.0 Å from the guest), Ni (4.1 Å from the guest). An atom of Ni (5.0 Å from the guest) lies off the sites, 2.41 Å from an atom of Al."}, "E": {"energy, eV": 0.14, "form": "The guest is on a site of Ni, 0.07 Å from its centre. Empty site: Ni (4.0 Å from the guest)."}, "F": {"energy, eV": 0.15, "form": "The guest is on a site of Ni, 0.05 Å from its centre. Empty site: Ni (2.7 Å from the guest)."}}, "hops": [{"from": "B", "to": "C", "in which": "the guest moves 2.82 Å", "top, eV": 1.73}, {"from": "C", "to": "B", "in which": "the guest moves 2.82 Å", "top, eV": 1.73}, {"from": "B", "to": "D", "in which": "an atom of Ni moves 2.94 Å", "top, eV": 2.85}, {"from": "D", "to": "E", "in which": "an atom of Ni moves 2.93 Å", "top, eV": 2.74}, {"from": "E", "to": "F", "in which": "an atom of Ni moves 2.76 Å", "top, eV": 2.82}, {"from": "F", "to": "F", "in which": "the guest moves 2.77 Å", "top, eV": 2.24}, {"from": "F", "to": "E", "in which": "an atom of Ni moves 2.76 Å", "top, eV": 2.82}, {"from": "E", "to": "D", "in which": "an atom of Ni moves 2.93 Å", "top, eV": 2.74}, {"from": "D", "to": "B", "in which": "an atom of Ni moves 2.94 Å", "top, eV": 2.85}]}, "notes_on_the_results": {"doubts": ["With the highest saddle the whole cell distorts (its far half by 0.12 Å), so that energy may depend much on the cell's size.", "A host atom's hop limits the path, and atoms can take wrong sites well under its top. Cycles with two host atoms on wrong sites weren't tried, so the barrier is an upper bound."]}, "run_times": ["r²SCAN relaxation of the perfect supercell, in our DFT code (90 atoms): 26 s on 16 vCPUs (AMD EPYC).", "r²SCAN single points at the full cutoff, on the fine mesh with a search for lower electronic states, and on the coarse mesh, in our DFT code, 11 runs (89 to 90 atoms): 25 to 37 s each on one H100.", "single points in PBEsol, RPBE, optB86b-vdW, in our DFT code, 4 runs (89 to 90 atoms): 9 to 32 s each on one H100.", "relaxations of a reference crystal or molecule in each functional, in our DFT code, 8 runs (1 to 5 atoms): 6 to 34 s each on 8 vCPUs (AMD EPYC, Intel Xeon).", "a search for forms and paths with the learned potential PET-MAD-S 1.6, which only proposes structures (89 atoms): 666 s on 8 vCPUs (Intel Xeon).", "a stretch of the search for the lowest path, which is many r²SCAN relaxations and elastic bands, in our DFT code (89 atoms): 117 s on one H100.", "a search for single sites' forms with the learned potential PET-MAD-S 1.6, which only proposes structures, 2 runs (89 to 90 atoms): 87 to 301 s each on 4 vCPUs (AMD EPYC).", "r²SCAN relaxations of one site, in our DFT code, 2 runs (89 to 90 atoms): 36 to 50 s each on 8 vCPUs (AMD EPYC, AMD EPYC 9755)."]}